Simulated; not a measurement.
{"formula": "LaGaO3", "space_group": "Pnma", "property": "point defect", "of": {"defect": "Zr on La's site"}, "method": {"name": "r²SCAN supercell at one k-point, searched from several starting structures in PBEsol, relaxed in VASP, given its energies by single points in our DFT code, corrected for its size, and set against HSE06's band edges", "program": "VASP 6.6.1 for the supercells' structures, with our DFT code for their energies, our DFT code for the band edges and the permittivity, and pydefect 0.10.1 for the correction", "known_error": "Twenty donors' levels were 0.15 eV from measured ones on average, but the seven deeper than 0.1 eV were 0.4 off and the worst 1.4; formation energies were 0.5 eV off for Schottky and Frenkel pairs, nearly all in halides, and a like calculation of neutral oxygen vacancies was 0.8 eV off. All those tests but the oxygen vacancies' had VASP's energies for the supercells, and not our DFT code's. The cells weren't relaxed again in our DFT code, which would usually change the energies only slightly."}, "notes": ["Charges from +1 to −1 were calculated, in a supercell of 80 atoms whose images lie 11.0 Å apart. There, at one mean-value k-point, away from Γ, VASP relaxed nine defect structures with PBEsol, and then, with r²SCAN, the best at each charge that the defect held. A relaxation stops, often at its first step in the second functional, once it is predicted to gain under 4 meV more in the first or 8 meV in the second, and that gain is counted. One that runs out of steps may have up to 50 meV left. The size correction (after Kumagai and Oba) uses a static permittivity of 25 to 31 by axis.", "Places off the site weren't searched at a charge of +1, and so small an ion may lie lower at one. Only the nearest neighbours are listed, so longer bonds may be left out. HSE06 often makes so wide a gap too narrow, by a few tenths of an eV or, in the widest, by over 2 eV, so levels may lie further from one edge or both than is given, and one just inside the true gap may be missed. The edges' error also passes into the formation energies of charged states, and of those with a shallow or localised carrier.", "The remaining notes are on the crystal's structure and ground state.", "The gap in r²SCAN is typically 20 to 30% too narrow, by our tests."], "caution": "Some of these results are doubtful; see the notes after them.", "structure": {"cell": {"a": 5.501, "b": 7.782, "c": 5.523}, "sites": [["La", "4c", 0.0203, 0.25, 0.4947], ["Ga", "4a", 0, 0, 0], ["O", "4c", -0.0086, 0.25, 0.9307], ["O", "8d", 0.2262, 0.5371, 0.7267]], "relaxed_in": "r²SCAN", "starting_structure": "a measured one from the Crystallography Open Database"}, "values": {"host_band_gap_eV": 5.42, "stable_charges": [1, -1], "transition_levels": [{"charges": "+1/-1", "above_valence_band_eV": 5.17, "below_conduction_band_eV": 0.24}], "formation_energy_with_fermi_level_at_valence_band_top_eV": {"+1": -1.68, "-1": 8.67}, "formation_energy_with_fermi_level_in_mid_gap_eV": 1.03, "growth_for_these_energies": {"favours_the_defect": "most", "chemical_potentials_from_elements_at_0_K_eV": {"Zr": -4.55, "La": -4.54}, "in_equilibrium_with": ["solid La₃Ga₅O₁₂ from the Materials Project", "solid GaO from our own calculations", "solid La₂Zr₂O₇ from the Materials Project"]}}, "ground_state": {"method": "r²SCAN", "program": "our DFT code", "energy_above_hull_meV_per_atom": 0, "magnetic_order": "none"}, "notes_on_the_results": {"notes": ["Aligned by the mean electrostatic potential, HSE06's valence-band top lies 0.76 eV below r²SCAN's, and its conduction-band bottom 0.27 eV above r²SCAN's, whose gap is 4.38 eV with the supercell's settings. Unless it is said below, a deep level stays put while those edges move, so its depth changes by that edge's shift.", "The formation energies and levels are from single points in our DFT code with r²SCAN, at the same k-point, on the structures that VASP relaxed: the perfect cell's and the defect's at charges of +1 and −1, and also as the trapped electron distorts it. The elements' energies are our DFT code's too, as the chemical potentials are. The structures, the spins and the orbitals that decide which states count are VASP's. So are r²SCAN's own gap and band edges above.", "The level (+1/−1) takes more than one electron at once (negative U), and there the charge 0 lies 0.19 eV higher with its electron self-trapped (and its self-interaction taken out).", "At a charge of +1, it has 8 O at 2.16 to 2.77 Å, where La had 9 O at 2.41 to 2.94 Å (of which 1 O is now 3.38 Å away), and lies 0.3 Å off the site. At a charge of −1, it has 7 O at 1.91 to 2.99 Å, where La had 9 O at 2.41 to 2.94 Å (of which 2 O are now 3.19 to 3.39 Å away), and lies 0.4 Å off the site, and one O atom has moved 1.1 Å towards the defect's site.", "Where Zr has a partly filled d or f shell, its levels are less sure, since r²SCAN misplaces such a shell. Not every starting structure settled in the search for a distortion that traps an electron at a charge of +1, so a lower state at a charge of 0 may have been missed. At a charge of −1 the extra electrons spread widely from each of the search's usual starting structures that settled in PBEsol, whose conduction band lies too low. So four distorted starting structures were relaxed again at a k-point where that band lies 0.60 eV higher. The lowest structure that kept those electrons localised was relaxed in r²SCAN at the usual k-point, and kept them there too.", "These further numbers aren't settled. The distortion that traps the electron costs 1.18 eV, so that its light would peak at 4.18 eV.", "With the Fermi level at the valence-band top, the formation energy is 3.69 eV at a charge of 0. By these runs that charge is never stable.", "O₂ is taken as no richer than at 1000 K and 1 bar, and all else is at 0 K. With the Fermi level less than 1.68 eV above the valence-band top its energy is below zero, so it would form until it had pushed the Fermi level back."]}, "run_times": {"this_property": ["Our DFT code, r²SCAN single point, 5 runs: from 8 s (20 atoms, 36 k-points) to 31 s (80 atoms, 1 k-point, charged cell) on 4 vCPUs, summing to 2.1 min.", "Our DFT code, HSE06 single point with band energies (20 atoms, 24 k-points, bands at 4 k-points): 86 s on 16 vCPUs (AMD EPYC).", "Our DFT code, r²SCAN single point with band energies, 2 runs (20 atoms, 72 k-points): 15 s (bands at 4 k-points) and 24 s (bands at 14 k-points) on 4 vCPUs.", "Our DFT code, r²SCAN DFPT Γ-point phonons, permittivity and Born charges with their ground state (20 atoms, 36 k-points, further k-points of its own for the field's response): 46 s on 16 vCPUs (AMD EPYC).", "pydefect, finite-size charge corrections, 17 runs: 2 to 4 s each on 4 vCPUs, summing to 43 s.", "Its runs, timed or not, include those on the perfect crystal, and any on an element, but not those behind its hull of competing phases."]}}